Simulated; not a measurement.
{"formula": "YMg4Al2", "space_group": "Cmmm", "property": "electric field gradients and quadrupole couplings", "method": {"name": "r²SCAN", "program": "dft", "known_error": "In our tests on 74 crystals, 83 quadrupole couplings of various elements lay typically 10% from the measured ones, and within 25% four times in five, though small ones can be far off."}, "notes": ["The gradients are for atoms at rest. Vzz is the tensor's principal value of largest size. A coupling is the size of eQVzz/h, for the isotope's tabulated quadrupole moment Q (Stone, IAEA, INDC(NDS)-0833, 2021). A site's number counts its element's sites in the structure's order."], "caution": "Some of these results are doubtful; see the notes after them.", "structure": {"cell": {"a": 4.343, "b": 16.729, "c": 4.331}, "sites": [["Y", "2a", 0, 0, 0], ["Mg", "4i", 0, 0.3198, 0], ["Mg", "4j", 0, 0.1794, 0.5], ["Al", "4j", 0, 0.4263, 0.5]], "relaxed_in": "r²SCAN", "starting_structure": "a guess, made by putting other elements into a known structure and scaling its cell"}, "values": {"sites": {"Y": {"Vzz_1e21_V_per_m2": 3.6, "asymmetry": 0.04}, "Mg1": {"Vzz_1e21_V_per_m2": 0.64, "asymmetry": 0.07, "isotope": "25Mg", "quadrupole_coupling_size_MHz": 3.1, "highest_NQR_line_MHz": 0.929}, "Mg2": {"Vzz_1e21_V_per_m2": 0.6, "asymmetry": 0.3, "isotope": "25Mg", "quadrupole_coupling_size_MHz": 2.91, "highest_NQR_line_MHz": 0.857}, "Al": {"Vzz_1e21_V_per_m2": -0.26, "asymmetry": 0.37, "Vzz_axis": "along b (towards a neighbouring Al)", "isotope": "27Al", "quadrupole_coupling_size_MHz": 0.917, "highest_NQR_line_MHz": 0.268}}}, "ground_state": {"method": "r²SCAN", "program": "dft", "energy_above_hull_meV_per_atom": 112, "magnetic_order": "none"}, "notes_on_the_results": {"notes": ["By Löwdin's projections, Al's p orbital along the axis of Vzz holds 1.04 electrons, and the two across it 1.06 each on average. These counts move charge from anions to cations, so they compare only between sites with like neighbours, and to about 0.03 electron. In our tests an imbalance of under 0.2 electron followed the gradient poorly.", "At Y, Mg1 and Mg2, a coarser mesh of k-points may change the gradient by up to a quarter, or by 0.04 × 10²¹ V/m² where it is small."]}, "run_times": {"this_property": ["r²SCAN single point with electric field gradients, 2 runs (7 atoms): 6 s (1,200 k-points) and 11 s (2,500 k-points) on 16 vCPUs (AMD EPYC).", "r²SCAN single point (7 atoms, 512 k-points): 14 s on 4 vCPUs (AMD EPYC).", "Together these used 5.5 vCPU-minutes."]}}